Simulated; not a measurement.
{"formula": "Au2Al", "space_group": "Pnnm", "property": "electric field gradients and quadrupole couplings", "method": {"name": "r²SCAN", "program": "dft", "known_error": "These runs use's own PAW data, which differ from the ground state's."}, "notes": ["The gradients are for atoms at rest. Vzz is the tensor's principal value of largest size. A coupling is the size of eQVzz/h, for the isotope's tabulated quadrupole moment Q (Stone, IAEA, INDC(NDS)-0833, 2021). A site's number counts its element's sites in the structure's order.", "Spin–orbit coupling is left out, which can move the gradients at and beside Au. In our tests it moved some heavy elements' by next to nothing, and Bi's in Bi₂Se₃ by over half."], "caution": "Some of these results are doubtful; see the notes after them.", "structure": {"cell": {"a": 8.924, "b": 17.114, "c": 3.225}, "sites": [["Au", "4g", 0.3264, 0.4046, 0], ["Au", "4g", 0.3306, 0.7871, 0], ["Au", "4g", 0.3446, 0.0143, 0], ["Au", "4g", 0.3615, 0.1863, 0], ["Au", "4g", 0.3652, 0.6068, 0], ["Al", "2a", 0, 0, 0], ["Al", "4g", 0.0218, 0.7981, 0], ["Al", "4g", 0.0296, 0.4015, 0]], "relaxed_in": "r²SCAN", "starting_structure": "a calculated one from the Materials Project"}, "values": {"sites": {"Au1": {"Vzz_1e21_V_per_m2": -17.5, "asymmetry": 0.28, "Vzz_axis": "along its bonds to Al and Au", "isotope": "197Au", "quadrupole_coupling_size_MHz": 231, "highest_NQR_line_MHz": 117}, "Au2": {"Vzz_1e21_V_per_m2": -15.0, "asymmetry": 0.55, "Vzz_axis": "towards a neighbouring Au", "isotope": "197Au", "quadrupole_coupling_size_MHz": 198, "highest_NQR_line_MHz": 104}, "Au3": {"Vzz_1e21_V_per_m2": 10.7, "asymmetry": 0.97, "isotope": "197Au", "quadrupole_coupling_size_MHz": 141, "highest_NQR_line_MHz": 80.8}, "Au4": {"Vzz_1e21_V_per_m2": -12.3, "asymmetry": 0.59, "Vzz_axis": "towards a neighbouring Au", "isotope": "197Au", "quadrupole_coupling_size_MHz": 162, "highest_NQR_line_MHz": 85.7}, "Au5": {"Vzz_1e21_V_per_m2": -14.4, "asymmetry": 0.02, "Vzz_axis": "towards a neighbouring Au", "isotope": "197Au", "quadrupole_coupling_size_MHz": 191, "highest_NQR_line_MHz": 95.4}, "Al1": {"Vzz_1e21_V_per_m2": -0.41, "asymmetry": 0.78, "isotope": "27Al", "quadrupole_coupling_size_MHz": 1.47, "highest_NQR_line_MHz": 0.403}, "Al2": {"Vzz_1e21_V_per_m2": -0.78, "asymmetry": 0.16, "isotope": "27Al", "quadrupole_coupling_size_MHz": 2.76, "highest_NQR_line_MHz": 0.823}, "Al3": {"Vzz_1e21_V_per_m2": -1.18, "asymmetry": 0.1, "isotope": "27Al", "quadrupole_coupling_size_MHz": 4.17, "highest_NQR_line_MHz": 1.25}}}, "ground_state": {"method": "r²SCAN", "program": "dft", "energy_above_hull_meV_per_atom": 9, "magnetic_order": "none"}, "notes_on_the_results": {"notes": ["At Au3, a coarser mesh of k-points changes the gradient by 8%.", "At Au4, a coarser mesh of k-points changes the gradient by 7%.", "At Au5, a coarser mesh of k-points changes the gradient by 6%.", "By Löwdin's projections in the DFT code, Au1's d orbitals hold 9.64 electrons, and dxy + dx²−y² − (dxz + dyz)/2 − dz² is +0.04, with z along the axis of Vzz; Au2's d orbitals hold 9.66 electrons, and dxy + dx²−y² − (dxz + dyz)/2 − dz² is +0.03, with z along the axis of Vzz; Au5's d orbitals hold 9.65 electrons, and dxy + dx²−y² − (dxz + dyz)/2 − dz² is 0.00, with z along the axis of Vzz. These counts move charge from anions to cations, so they compare only between sites with like neighbours, and to about 0.03 electron. A positive imbalance makes Vzz more positive, but uneven p orbitals, which aren't counted, often outweigh it.", "The gradient at Au1, Au2, Au3, Au4 and Au5 is less sure than the known error says. Those of linear gold(I) were 11 to 38% too small, and those of square-planar gold(III) up to 1.9 mm/s off, most of all where the measured one is near zero.", "At Al1, Al2 and Al3, a coarser mesh of k-points may change the gradient by up to a quarter, or by 0.04 × 10²¹ V/m² where it is small.", "Where the asymmetry is near 1, Vzz's sign and axis say little.", "The remaining notes are on the crystal's structure and ground state.", "Another structure of this formula, one built by analogy in space group Cmc2_1, lies 5 meV per atom below the crystal."]}, "run_times": {"this_property": ["r²SCAN single point with electric field gradients (30 atoms, 192 k-points): 3.7 min on 4 vCPUs (Intel Xeon).", "r²SCAN single point with electric field gradients on a coarser k-mesh as a check (30 atoms, 112 k-points): 2.4 min on 4 vCPUs (Intel Xeon).", "r²SCAN single point (30 atoms, 176 k-points): 46 s on 16 vCPUs (AMD EPYC).", "Together these used 37 vCPU-minutes."]}}